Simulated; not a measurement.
{"formula": "Ag3Ga11", "space_group": "Cm", "property": "relaxed structure and formation energy", "method": {"name": "r²SCAN", "program": "dft", "known_error": "On alloys and other crystals with few anions or none in our tests, it missed measured formation enthalpies by 0.05 eV per atom and volumes by 1.5% on average. Its competing phases and elements may have used any of our builds. Put on one zero, their energies agreed within 0.13 meV per atom in nine of ten, but about one magnetic run in fifty ended in another state."}, "notes": ["DFT took every step of the relaxation. No distortion of lower symmetry was looked for, except any that an order of spins or orbitals brings, so the crystal may be unstable against one.", "The hull is built from a list of measured and predicted phases of these elements, in the same method. Most of those were relaxed by a learned potential and then loosely by DFT, which in a few left the potential's cell as it was.", "In our tests the cohesive energies of 22 transition metals missed by 0.4 eV per atom on average, and a compound carries its elements' errors in proportion.", "The states at the Fermi level are averaged over about 0.1 eV.", "A label such as Ag1 counts that element's sites, in the structure's order.", "The formation energy is relative to fcc Ag and α-Ga.", "Our list of phases has no other structure of this formula, so none was compared."], "caution": "Some of these results are doubtful; see the notes after them.", "values": {"formation_energy_eV_per_atom": 0.091, "energy_above_hull_meV_per_atom": 95, "cohesive_energy_eV_per_atom": 2.75, "band_gap_eV": 0.0, "states_at_fermi_level_per_eV_per_atom": 0.23, "unenhanced_sommerfeld_coefficient_mJ_per_K2_per_mol_of_atoms": 0.55, "density_g_per_cm3": 6.81, "volume_Å3_per_atom": 19.0, "magnetic_order": "none", "dimensions_of_bonding": 3, "is_polar": true, "nearest_neighbours_Å": {"Ga–Ga": 2.53, "Ag–Ga": 2.6}, "neighbours": {"Ag1": "6 Ga at 2.60 to 2.71 Å and 1 Ag at 2.98 Å", "Ag2": "10 Ga at 2.74 to 3.45 Å and 2 Ag at 2.96 and 2.98 Å", "Ag3": "8 Ga at 2.62 to 2.75 Å and 1 Ag at 2.96 Å", "Ga1": "7 Ga at 2.55 to 2.83 Å and 2 Ag at 2.71 and 3.09 Å", "Ga2": "2 Ag at 2.75 and 2.87 Å and 7 Ga at 2.81 to 3.22 Å", "Ga3": "2 Ag at 2.60 and 2.70 Å and 6 Ga (2 at 2.61, 2 at 2.69 and 2 at 2.98 Å)", "Ga4": "7 Ga at 2.55 to 3.19 Å and 2 Ag at 2.72 and 2.98 Å", "Ga5": "6 Ga at 2.53 to 3.08 Å and 2 Ag at 2.75 and 3.05 Å", "Ga6": "3 Ag (2 at 2.62 and 1 at 2.74 Å) and 5 Ga at 2.64 to 3.00 Å", "Ga7": "7 Ga at 2.53 to 3.22 Å and 2 Ag at 2.68 and 3.45 Å"}, "lowest_mixture_of_other_formulas": [{"formula": "Ga", "share_of_atoms": 0.714}, {"formula": "Ag3Ga", "space_group": "R3", "share_of_atoms": 0.286, "formation_energy_eV_per_atom": -0.014, "structure_is_by_analogy": true}], "energy_above_that_mixture_meV_per_atom": 95}, "structure": {"cell": {"a": 10.527, "b": 8.458, "c": 6.451, "beta": 112.12}, "sites": [["Ag", "2a", 0, 0, 0], ["Ag", "2a", 0.3009, 0, 0.1004], ["Ag", "2a", 0.6008, 0, 0.2147], ["Ga", "2a", 0.1595, 0, 0.4426], ["Ga", "2a", 0.4259, 0, 0.7737], ["Ga", "2a", 0.7748, 0, 0.6471], ["Ga", "4b", 0.2752, 0.256, 0.3989], ["Ga", "4b", 0.2078, 0.3365, 0.9497], ["Ga", "4b", 0.4685, 0.2587, 0.2311], ["Ga", "4b", 0.5298, 0.3361, 0.6655]], "relaxed_in": "r²SCAN", "before_relaxation": {"source": "a calculated one from the Open Quantum Materials Database", "space_group": "Cm", "cell": {"a": 11.766, "b": 7.839, "c": 6.567, "beta": 113.16}, "sites": [["Ag", "2a", 0, 0, 0], ["Ag", "2a", 0.3156, 0, 0.3244], ["Ag", "2a", 0.6429, 0, 0.1287], ["Ga", "2a", 0.1922, 0, 0.8723], ["Ga", "2a", 0.4153, 0, 0.7875], ["Ga", "2a", 0.7887, 0, 0.5609], ["Ga", "4b", 0.1765, 0.1888, 0.4857], ["Ga", "4b", 0.2616, 0.3296, 0.9149], ["Ga", "4b", 0.4667, 0.1938, 0.1905], ["Ga", "4b", 0.4752, 0.2827, 0.6121]]}}, "notes_on_the_results": {"notes": ["The crystal's relaxation moved far from the starting structure.", "Started from a learned potential's guess instead, DFT relaxes the crystal into another form, which isn't clearly lower.", "No moments survive from a start with parallel spins.", "Its electrons could fill whole bands, but these overlap the next by at least 1.06 eV."]}, "run_times": {"relaxation_and_ground_state": ["The learned potential PET-MAD, first guess at the structure, which DFT may not use (14 atoms): 21 s on 4 vCPUs (AMD EPYC).", "r²SCAN single point, 4 runs (14 atoms): from 42 s (135 k-points, light settings) to 49 s (48 k-points, spin-polarised) on 4 vCPUs (Intel Xeon), summing to 3.0 min.", "r²SCAN single point, 4 runs (14 atoms): from 8 s (135 k-points, spin-polarised, light settings) to 42 s (384 k-points) on 16 vCPUs, summing to 91 s.", "r²SCAN relaxation, 6 runs (14 atoms): from 21 s (60 k-points, 6 steps) to 85 s (384 k-points, 5 steps) on 16 vCPUs (Intel Xeon), summing to 5.1 min.", "r²SCAN single point with band energies (14 atoms, 175 k-points, bands at 242 k-points): 25 s on 16 vCPUs (AMD EPYC).", "Together these used 2.1 vCPU-hours."]}}